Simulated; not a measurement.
{"formula": "MgHg2S3", "space_group": "Cmc2_1", "property": "point defect", "of": {"defect": "Al on Mg's site"}, "method": {"name": "r²SCAN+rVV10 supercell at one k-point, searched from several starting structures in PBEsol, corrected for its size, and set against HSE06's band edges", "program": "VASP 6.6.1, with our DFT code for the band edges and the permittivity, and pydefect 0.10.1 for the correction"}, "notes": ["Charges from +1 to −1 were calculated, in a supercell of 48 atoms whose images lie 9.8 Å apart. There, at one mean-value k-point, away from Γ, VASP relaxed nine defect structures with PBEsol, and then, with r²SCAN+rVV10, the best at each charge that the defect held. A relaxation stops, often at its first step in the second functional, once it is predicted to gain under 4 meV more in the first or 8 meV in the second, and that gain is counted. One that runs out of steps may have up to 50 meV left. The size correction (after Kumagai and Oba) uses a static permittivity of 12.3 to 14.3 by axis.", "Only the nearest neighbours are listed, so longer bonds may be left out.", "The remaining notes are on the crystal's structure and ground state.", "Without spin–orbit coupling, a narrow gap in r²SCAN+rVV10 of a compound of Sb, Te, Hg or Tl can be too wide as well as too narrow."], "caution": "Some of these results are doubtful; see the notes after them.", "structure": {"cell": {"a": 12.297, "b": 7.113, "c": 6.719}, "sites": [["Mg", "4a", 0, 0.1656, 0], ["Hg", "8b", 0.1652, 0.3282, 0.4989], ["S", "4a", 0, 0.1514, 0.3625], ["S", "8b", 0.1608, 0.3306, 0.8799]], "relaxed_in": "r²SCAN+rVV10", "starting_structure": "a calculated one from the Alexandria database"}, "values": {"host_band_gap_eV": 1.75, "stable_charges": [1, 0], "transition_levels": [{"charges": "+1/0", "above_valence_band_eV": 1.74, "below_conduction_band_eV": 0.01, "kind": "shallow donor"}], "formation_energy_with_fermi_level_at_valence_band_top_eV": {"+1": -1.48, "0": 0.26}, "formation_energy_with_fermi_level_in_mid_gap_eV": -0.6, "growth_for_these_energies": {"favours_the_defect": "most", "chemical_potentials_from_elements_at_0_K_eV": {"Al": -2.52, "Mg": -2.92}, "in_equilibrium_with": ["the phases into which the crystal would decompose, in its place", "elemental Hg", "solid HgS from the Materials Project", "solid MgS from the Materials Project", "solid MgAl₂S₄ from the Materials Project"]}}, "ground_state": {"method": "r²SCAN+rVV10", "program": "our DFT code", "energy_above_hull_meV_per_atom": 53, "magnetic_order": "none"}, "notes_on_the_results": {"notes": ["Aligned by the mean electrostatic potential, HSE06's valence-band top lies 0.37 eV below r²SCAN+rVV10's, and its conduction-band bottom 0.25 eV above r²SCAN+rVV10's, whose gap is 1.13 eV with the supercell's settings. These values leave out spin–orbit coupling, which narrows the ground state's gap by 0.03 eV. Unless it is said below, a deep level stays put while those edges move, so its depth changes by that edge's shift.", "The level (+1/0) is shallow: no deeper state of its electron was found by a search that began in PBEsol, and a hydrogen-like model with a calculated band mass of 0.16 free-electron masses binds it by roughly 0.013 eV.", "At a charge of +1, it has 4 S at 2.28 Å, where Mg had 4 S at 2.44 Å.", "These energies put the crystal 53 meV per atom above its competing phases of other formulas, so it is taken as level with them, which narrows the chemical potentials' range or fixes them.", "At a charge of −1 the extra electrons spread widely from each of the search's usual starting structures that settled in PBEsol, whose conduction band lies too low. So three distorted starting structures were relaxed again at a k-point where that band lies 0.89 eV higher. The lowest structure that kept those electrons localised wasn't the best at that charge back at the usual k-point. A DX centre isn't ruled out.", "With the Fermi level less than 1.48 eV above the valence-band top its energy is below zero, so it would form until it had pushed the Fermi level back. No growth is in equilibrium with so unstable a crystal. Its own atoms' chemical potentials are on average 0.05 eV higher than those that are used, and one element's may be many times that, which would shift the formation energies, but not the levels."], "on_the_method": {"known_error": "Twenty donors' levels were 0.15 eV from measured ones on average, but the seven deeper than 0.1 eV were 0.4 off and the worst 1.4; formation energies were 0.5 eV off for Schottky and Frenkel pairs, nearly all in halides, and a like calculation of neutral oxygen vacancies was 0.8 eV off."}}, "run_times": {"this_property": ["Our DFT code, r²SCAN single point, 2 runs (12 atoms): 12 s (36 k-points) and 14 s (128 k-points) on 4 vCPUs (AMD EPYC).", "Our DFT code, r²SCAN single point with band energies, 2 runs (12 atoms, 36 k-points): 11 s (bands at 4 k-points) and 29 s (bands at 57 k-points) on 4 vCPUs (AMD EPYC).", "Our DFT code, HSE06 single point (12 atoms, 64 k-points): 79 s on 16 vCPUs (AMD EPYC).", "Our DFT code, r²SCAN single point with band energies (12 atoms, 64 k-points, bands at 4 k-points): 18 s on 4 vCPUs (AMD EPYC).", "Our DFT code, r²SCAN DFPT Γ-point phonons, permittivity and Born charges with their ground state (12 atoms, 96 k-points, 288-point k-mesh for the density and further k-points of its own for the field's response): 2.7 min on 16 vCPUs (AMD EPYC).", "pydefect, finite-size charge corrections, 9 runs: 2 to 3 s each on 4 vCPUs (AMD EPYC), summing to 20 s.", "Its runs, timed or not, include those on the perfect crystal, and any on an element, but not those behind its hull of competing phases."]}}